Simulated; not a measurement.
{"formula": "Sm2Pd2In", "space_group": "P4/mbm", "property": "orbital make-up of the electronic states", "method": {"name": "r²SCAN, with Löwdin's projections of the states", "program": "our DFT code", "known_error": "In our tests on 61 crystals, our DFT code and VASP agreed within 0.05 eV on a centre and 1 point on a share nine times in ten, but another choice of orbitals often changes a share by 10 to 60% of itself, and typically moves a centre by 0.1 eV, or by 0.3 for an early metal's d and 0.7 for a metal's p."}, "notes": ["Our DFT code projects the states on free atoms' orbitals, made orthogonal by Löwdin's method, and our own script averages over energy, so counts and shares are approximate.", "A shell's centre is the mean energy of the middle 80% of its filled states, over all its element's atoms, and its marks are the means around their 10% and 90% points. Its count includes its share of the bonds, so a formally empty shell has one too.", "Energies are from the Fermi level, and states are counted down to −12 eV, or −17 for Sm 5d, In 5s and In 5p. A shell may have gaps between its marks, so its centre is a mean and needn't be a level. Weight in a distant band can pull a mark far out, and the centre too.", "Densities of states are of both spins, and are converged to about 5%, except beside narrow peaks and in dips. Those at the Fermi level are averaged over about 0.1 eV, so beside a steep edge they take in its tail.", "The rest of the states lies in shells that aren't named, such as most elements' outer s, or in no orbital, as between the atoms. Most metals' empty p shells aren't projected on, so their neighbours' counts and shares take in part of that weight.", "The d shell of Sm is wide enough to take in part of the neighbours' states, so its weight in the filled states and at the Fermi level can be too high.", "These states are calculated without spin–orbit coupling, which would split In 5p.", "The remaining notes are on the crystal's structure and ground state.", "Sm is calculated as trivalent, with its 4f electrons held in the core, so their moment and levels are left out. Its PAW file is pslibrary's, regenerated with an added f projector that was set by agreement with VASP."], "caution": "The crystal's structure or ground state is in some doubt; see the notes after the results.", "values": {"filled_shells": {"Sm 5d": {"electrons_per_atom": 2.1, "centre_eV": -2.38, "lower_mark_eV": -4.8, "upper_mark_eV": -0.3}, "Pd 4d": {"electrons_per_atom": 9.3, "centre_eV": -3.35, "lower_mark_eV": -4.2, "upper_mark_eV": -2.3}, "In 5s": {"electrons_per_atom": 1.2, "centre_eV": -5.61, "lower_mark_eV": -6.8, "upper_mark_eV": -1.9}, "In 5p": {"electrons_per_atom": 2.2, "centre_eV": -2.05, "lower_mark_eV": -4.3, "upper_mark_eV": -0.3}}, "states_at_the_fermi_level_per_eV_per_atom": 0.54, "mean_states_per_eV_per_atom_in_ranges_from_the_fermi_level": {"−1.5 to 0 eV": 0.51, "−0.3 to 0 eV": 0.56, "0 to 0.3 eV": 0.54, "0 to 1.5 eV": 0.56}, "shares_at_the_fermi_level_percent": {"Sm 5d": 50, "In 5p": 23, "Pd 4d": 10, "In 5s": 1, "the rest": 16}, "states_at_the_fermi_level_per_eV_per_atom_of_its_element": {"Sm 5d": 0.68, "Pd 4d": 0.13, "In 5s": 0.037, "In 5p": 0.63}}, "structure": {"cell": {"a": 7.764, "c": 3.798}, "sites": [["Sm", "4g", 0.1756, 0.6756, 0], ["Pd", "4h", 0.3731, 0.8731, 0.5], ["In", "2b", 0, 0, 0.5]], "relaxed_in": "r²SCAN", "starting_structure": "a calculated one from the Materials Project"}, "ground_state": {"method": "r²SCAN", "program": "our DFT code", "energy_above_hull_meV_per_atom": 0, "magnetic_order_without_4f_moments": "none"}, "notes_on_the_results": {"notes": ["Within 1.5 eV of the Fermi level the density of states, per eV and atom and averaged over about 0.1 eV, is highest (0.76) at +0.60 eV. Within 1.5 eV of the Fermi level it is lowest (0.36) at −0.70 eV.", "The remaining notes are on the crystal's structure and ground state.", "Learned potentials relaxed some other structures of this formula and put them higher, and DFT didn't calculate them, so one may still be lower."]}, "run_times": {"this_property": ["Our DFT code, r²SCAN single point with density of states (10 atoms, 225 k-points, 1,377-point k-mesh for the density of states): 15 s on 16 vCPUs (AMD EPYC)."]}}